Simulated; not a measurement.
{"step": "Al(N(CH3)2)3I* → Al(N(CH3)2)2I* + N(CH3)2*", "face": "θ-CuAl₂(101)", "about": "Part of a network of reactions for the thermal atomic layer deposition of CuAl2 on itself. The slab was cut from the crystal at rev-vdW-DF2's lattice (a = 6.044, c = 4.870 Å), and is 6.3 Å thick, with its lowest 42% of atoms held and Al and Cu outermost. In rev-vdW-DF2 its surface energy is 20% above that of the lowest face that was tried, (001), at chemical potentials midway between those of the film's equilibria with its two neighbouring solids. In rev-vdW-DF2's tests of this slab with Cl, CO and an adatom, a finer k-mesh than the energies' moved an energy of adsorption by up to 0.03 eV (2.5%), a wider cell (where the site was the same) by 0.01 eV (1.1%), and more held layers by 0.11 eV (10.4%), where the percentages are of those energies' mean size. By rev-vdW-DF2's static energies this ending would take up more Al even at the film's Al-poor limit, so a lone fragment here binds to a face that would probably be partly covered. The film is taken to be this form of the crystal, though it may grow in another, or be amorphous.", "method": "Plane-wave PAW DFT in our DFT code. rev-vdW-DF2 made the structures and vibrations, from starts that learned potentials proposed, and r²SCAN+rVV10, optB88-vdW and RPBE are single points on those structures. optB88-vdW is close kin to rev-vdW-DF2, so their agreement shows little, and RPBE has no dispersion, so it binds large fragments too weakly. A star marks what is adsorbed. Each fragment is alone in its cell on a clean face, where a film that grows is crowded and rough. Energies are electronic, with no zero-point energy unless they say so. The slab is Al64Cu32, with its lowest 40 atoms held, in a cell of 1.88 nm² by 25 Å, with a dipole correction. Its k-mesh is 2×2 shifted for structures and 2×2 shifted for energies, which are extrapolated from a Gaussian smearing of 0.2 eV. Each energy had a search for lower electronic states. rev-vdW-DF2's also tested for a magnet, and the other methods have spin only where it found one. Wavenumbers are with the slab held still, so by the reduced mass the stretch of a bond to one of its atoms is too low, by up to about half where that atom is much the lighter. Reactants and products are each at their lowest found, and apart, from runs that aren't among those timed here. Atoms count as bonded within 1.22 times the sum of their covalent radii plus 0.1 Å, and hollows of different stacking aren't told apart.", "search": "The learned potential PET-MAD began 18 scans and 40 guesses with the bonds half made, and refined the lowest, which it also tried at 24 other places. Another learned potential climbed from 32 copies of the lowest tops. DFT tried 4 of the lowest paths, and a lower one may exist. Moves between sites and conformers are taken to be faster than the step. One calculator jumped between all these structures, which is the likely cause of any warning on its trajectory's energy.", "known_errors": ["Against 15 barriers of small molecules on Ru, Rh, Ir and NiAl, derived from measurements (three are those of functionals that match molecular beams, one of them RPBE), the mean absolute error was 0.41 eV (46% of the mean size) in rev-vdW-DF2, 0.50 (55%) in r²SCAN+rVV10, 0.35 (39%) in optB88-vdW and 0.16 (18%) in RPBE. On average rev-vdW-DF2 put the 7 from the gas 0.56 eV (77%) too low, the 5 splittings on the surface 0.29 eV (31%) too low and the 3 recombinations 0.28 eV (22%) too high. In rev-vdW-DF2, 29 differences between them of over 0.2 eV (0.87 on average) were 58% off, and 86% had the right sign. So rev-vdW-DF2 missed our pass mark (0.2 eV and 25%, with differences under 50% off and 85% right in sign). RPBE met it. Trends between faces are barely tested. No measured case had a halogen, a precursor or a large ligand, or was on Mo or a silicide.", "In all 26 whole reactions that were checked against tabulated enthalpies (of metal halides, carbonyls and RuO₄), all four methods put the way from the gaseous precursor to the film too far uphill, by a mean 1.6 to 1.9 eV a molecule (47% to 57% of the mean size). Their spread doesn't show this error, and how it's shared among the steps is unknown.", "A random 162 steps were searched again on PET-MAD alone, about three times as hard and from another seed. In rev-vdW-DF2 its top was over 0.1 eV lower (about 14% of a typical barrier) in 24, and that much higher in 11. Only 10 of the lower ones were converged saddles that lead to the products, and those were at most 0.5 eV lower.", "As a test of the program alone, VASP made r²SCAN+rVV10 single points on the same structures for 1099 steps of smaller fragments without spin. Its barriers differed from our DFT code's by a mean 0.004 eV (0.6% of their mean size), and by at most 0.03."], "outcome": "The top is a saddle that was converged on DFT's forces, with a negative curvature along its mode. DFT relaxations from its two sides gave the structures before and after it. Those could stop at 0.05 eV/Å, so either may be a shelf and no true minimum.", "top_above_the_reactants_eV": {"rev-vdW-DF2": 0.13, "r²SCAN+rVV10": 0.12, "optB88-vdW": 0.12, "RPBE": 0.14, "range": "0.02 eV, 16% of their mean size (0.01 eV without RPBE)"}, "reaction_energy_eV": {"rev-vdW-DF2": -0.64, "r²SCAN+rVV10": -0.84, "optB88-vdW": -0.61, "RPBE": -0.81, "range": "0.23 eV, 32% of their mean size (0.23 eV without RPBE)", "signs": "agree"}, "rates": {"about": "By transition-state theory, at kT/h over the highest in free energy of the top and the two sides, with no tunnelling, diffusion or count of equivalent paths. Where two fragments meet, a constant is per site, and is to be multiplied by both coverages. The adsorbate's atoms vibrate harmonically on a rigid slab, with imaginary modes and those under 50 cm⁻¹ raised to that, which understates the entropy of what is loosely bound.", "°C": [200, 300, 400], "forward": {"rev-vdW-DF2_zero_point_change_to_the_top_eV": -0.02, "rev-vdW-DF2_prefactor_over_the_top_at_300_°C_per_s": "5.9e+12", "log10_rate_constant_per_s": {"rev-vdW-DF2": [11.6, 11.8, 12.0], "r²SCAN+rVV10": [11.7, 11.9, 12.1], "optB88-vdW": [11.7, 11.9, 12.1], "RPBE": [11.5, 11.7, 11.9], "range": [0.2, 0.2, 0.2], "range_without_RPBE": [0.1, 0.1, 0.1]}}, "backward": {"rev-vdW-DF2_zero_point_change_to_the_top_eV": -0.01, "rev-vdW-DF2_prefactor_over_the_top_at_300_°C_per_s": "2.2e+12", "log10_rate_constant_per_s": {"rev-vdW-DF2": [4.2, 5.6, 6.6], "r²SCAN+rVV10": [2.3, 4.0, 5.3], "optB88-vdW": [4.7, 6.0, 7.0], "RPBE": [2.4, 4.1, 5.3], "range": [2.4, 2.0, 1.7], "range_without_RPBE": [2.4, 2.0, 1.7]}}}, "in_rev-vdW-DF2": {"apart": {"Al(N(CH3)2)3I*": "Al to 2 Al and 1 Cu; N to 1 Al (×3)", "Al(N(CH3)2)2I*": "Al to 2 Al and 1 Cu; N to 1 Al (×2)", "N(CH3)2*": "N to 1 Al and 1 Cu"}, "along_the_path": {"before": {"eV_against_the_top_on_the_structures_mesh": -0.11, "parting_Al1–N15_Å": 2.1, "bonded": "Al to 2 Al and 1 Cu; N to 1 Al (×3)"}, "top": {"eV_against_the_top_on_the_structures_mesh": 0.0, "parting_Al1–N15_Å": 2.67, "bonded": "Al to 3 Al and 1 Cu; N to 1 Al (×3)"}, "after": {"eV_against_the_top_on_the_structures_mesh": -0.64, "parting_Al1–N15_Å": 4.2, "bonded": "Al to 2 Al and 1 Cu; N to 1 Al (×2); N to 1 Al and 1 Cu"}}, "at_the_top": {"bonds_to_the_slab_Å": {"Al1–Cu(s)": [2.51], "Al1–Al(s)": [3.02, 3.14, 3.17], "N6–Al(s)": [1.99], "N15–Al(s)": [1.89], "N24–Al(s)": [2.04]}, "own_bonds_Å": {"Al1–N6": 2.06, "C2–N6": 1.49, "N6–C7": 1.49, "C11–N15": 1.47, "N15–C16": 1.47, "Al1–N24": 1.96, "C20–N24": 1.48, "N24–C25": 1.48, "Al1–I29": 2.62}, "bader_charge_e": -1.21, "bader_charges_e": {"Al1": 2.07, "C2": 0.28, "N6": -1.47, "C7": 0.25, "C11": 0.31, "N15": -1.38, "C16": 0.29, "C20": 0.28, "N24": -1.5, "C25": 0.28, "I29": -0.69}, "work_function_eV": {"clean": 4.58, "with_it": 4.4}, "d_band_centre_of_the_bonded_atoms_when_clean_eV": -3.3, "largest_move_of_a_slab_atom_Å": 0.56, "wavenumbers_cm-1": "88i 40 47 55 86 97 100 141 154 175 178 196 209 214 218 222 228 244 246 262 275 292 298 308 322 330 373 380 448 472 484 503 538 857 883 893 991 1013 1020 1064 1065 1068 1076 1088 1092 1117 1129 1134 1190 1200 1204 1372 1377 1379 1399 1400 1406 1407 1414 1416 1426 1429 1433 1434 1439 1446 1452 1454 1456 2862 2884 2890 2896 2902 2919 2933 2938 2956 2958 2962 2972 2977 2981 2987 3003 3032 3048", "structure_Å": "Al1 0.00 0.00 2.04; C2 -0.54 2.94 2.97; H3 -1.27 3.76 2.88; H4 -0.55 2.56 4.00; H5 0.45 3.34 2.74; N6 -0.92 1.85 2.02; C7 -2.35 1.55 2.29; H8 -2.70 0.72 1.65; H9 -2.98 2.43 2.08; H10 -2.49 1.26 3.34; C11 0.67 -3.57 2.62; H12 0.27 -4.60 2.63; H13 0.76 -3.23 3.67; H14 1.67 -3.61 2.17; N15 -0.23 -2.66 1.88; C16 -1.60 -2.87 2.37; H17 -2.29 -2.11 1.95; H18 -1.99 -3.87 2.08; H19 -1.63 -2.78 3.47; C20 2.43 1.53 2.50; H21 2.02 2.40 1.97; H22 3.52 1.58 2.41; H23 2.15 1.58 3.56; N24 1.94 0.27 1.89; C25 2.70 -0.84 2.50; H26 2.45 -0.95 3.56; H27 2.49 -1.78 1.98; H28 3.78 -0.64 2.41; I29 -0.31 -0.39 4.62; Al(s) 2.06 0.24 -0.15; Cu(s) -0.51 -0.12 -0.41; Al(s) -0.08 -2.44 0.01; Al(s) -0.69 2.38 0.12"}}, "notes": ["Whatever has over nine atoms other than H is in a wider cell than the rest. Each energy is taken against its own cell's clean slab."], "run_times": ["a search for a fragment's poses with the learned potential PET-MAD (125 atoms): 1,417 s on 16 vCPUs (Intel Xeon).", "a search for a step's saddles with the learned potential PET-MAD (125 atoms): 1,750 s on 16 vCPUs (Intel Xeon).", "rev-vdW-DF2 search for a saddle and its ends in our DFT code, with the learned potential PET-MAD choosing the steps, 2 runs (125 atoms): 563 to 3,107 s each on 16 vCPUs (AMD EPYC, Intel Xeon).", "rev-vdW-DF2 relaxation of a slab in our DFT code (96 atoms): 142 s on 16 vCPUs (Intel Xeon).", "rev-vdW-DF2 single point on a slab in our DFT code, with a search for lower electronic states, 3 runs (96 to 125 atoms): 40 to 444 s each on 16 vCPUs (Intel Xeon).", "r²SCAN+rVV10 single point on a slab in our DFT code, with a search for lower electronic states, 2 runs (96 to 125 atoms): 136 to 272 s each on 16 vCPUs (Intel Xeon).", "optB88-vdW single point on a slab in our DFT code, with a search for lower electronic states, 2 runs (96 to 125 atoms): 31 to 58 s each on 16 vCPUs (AMD EPYC).", "RPBE single point on a slab in our DFT code, with a search for lower electronic states, 2 runs (96 to 125 atoms): 27 to 51 s each on 16 vCPUs (AMD EPYC).", "searches for saddles and their ends with a learned potential, and not DFT (125 atoms): 28 s on one shared H100.", "rev-vdW-DF2 force constants of an adsorbate by finite differences in our DFT code, 5 runs (125 atoms): 713 to 1,432 s each on 16 vCPUs (AMD EPYC, Intel Xeon)."]}